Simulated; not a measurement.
{"formula": "Lu3B5O12", "space_group": "Pmna", "property": "point defect", "of": {"defect": "interstitial H"}, "method": {"name": "r²SCAN supercell at one k-point, searched from several starting structures in PBEsol, corrected for its size, and set against HSE06's band edges", "program": "VASP 6.6.1, with our DFT code for the band edges and the permittivity, and pydefect 0.10.1 for the correction", "known_error": "Hydrogen's levels were 0.07 eV from measured ones on average in eight semiconductors, though in wide gaps it came out deep where a shallow state is also seen; formation energies were 0.5 eV off for Schottky and Frenkel pairs, nearly all in halides, and a like calculation of neutral oxygen vacancies was 0.8 eV off."}, "notes": ["Charges from +1 to −1 were calculated, in a supercell of 160 atoms whose images lie 9.1 Å apart. There, at one mean-value k-point, away from Γ, VASP relaxed eleven defect structures with PBEsol, and then, with r²SCAN, the best at each charge that the defect held. A relaxation stops, often at its first step in the second functional, once it is predicted to gain under 4 meV more in the first or 8 meV in the second, and that gain is counted. One that runs out of steps may have up to 50 meV left. The size correction (after Kumagai and Oba) uses a static permittivity of 9.6 to 10.1 by axis.", "Only its likeliest places were calculated, so a lower one may have been missed. Only the nearest neighbours are listed, so longer bonds may be left out. HSE06 often makes so wide a gap too narrow, by a few tenths of an eV or, in the widest, by over 2 eV, so levels may lie further from one edge or both than is given, and one just inside the true gap may be missed. The edges' error also passes into the formation energies of charged states, and of those with a shallow or localised carrier.", "The remaining notes are on the crystal's structure and ground state.", "The measured crystal that matches it was made under high pressure, and may be only metastable at normal pressure.", "The gap in r²SCAN is typically 20 to 30% too narrow, by our tests."], "structure": {"cell": {"a": 12.728, "b": 4.573, "c": 12.424}, "sites": [["Lu", "4e", 0.1322, 0, 0], ["Lu", "8i", 0.1354, 0.0028, 0.3064], ["B", "4f", 0.3384, 0.5, 0], ["B", "4h", 0, 0.4575, 0.3736], ["B", "4h", 0, 0.4628, 0.1492], ["B", "8i", 0.2019, 0.4677, 0.8491], ["O", "4g", 0.25, 0.66, 0.25], ["O", "4h", 0, 0.2394, 0.6398], ["O", "4h", 0, 0.242, 0.0697], ["O", "4h", 0, 0.3043, 0.2613], ["O", "8i", 0.0949, 0.3396, 0.855], ["O", "8i", 0.0959, 0.335, 0.4257], ["O", "8i", 0.2041, 0.2215, 0.1517], ["O", "8i", 0.2331, 0.3087, 0.5644]], "relaxed_in": "r²SCAN", "starting_structure": "a measured one from the Crystallography Open Database"}, "values": {"host_band_gap_eV": 7.17, "stable_charges": [1, -1], "transition_levels": [{"charges": "+1/-1", "above_valence_band_eV": 5.02, "below_conduction_band_eV": 2.15}], "formation_energy_with_fermi_level_at_valence_band_top_eV": {"+1": -2.42, "-1": 7.62}, "formation_energy_with_fermi_level_in_mid_gap_eV": 1.17, "growth_for_these_energies": {"favours_the_defect": "most", "chemical_potentials_from_elements_at_0_K_eV": {"H": -0.71}, "in_equilibrium_with": ["H₂ gas at 1000 K and 1 bar"]}}, "ground_state": {"method": "r²SCAN", "program": "our DFT code", "energy_above_hull_meV_per_atom": 0, "magnetic_order": "none"}, "notes_on_the_results": {"notes": ["Aligned by the mean electrostatic potential, HSE06's valence-band top lies 0.87 eV below r²SCAN's, and its conduction-band bottom 0.42 eV above r²SCAN's, whose gap is 5.88 eV with the supercell's settings. Unless it is said below, a deep level stays put while those edges move, so its depth changes by that edge's shift.", "The level (+1/−1) takes more than one electron at once (negative U), and there the charge 0 lies 1.06 eV higher.", "At a charge of +1, it has 1 O at 1.09 Å. At a charge of −1, it has 2 Lu at 2.03 Å, 4 O at 2.15 to 2.19 Å and 2 B at 2.46 Å.", "With the Fermi level at the valence-band top, the formation energy is 3.66 eV at a charge of 0. By these runs that charge is never stable.", "H₂ is taken as no richer than at 1000 K and 1 bar, and all else is at 0 K. Steam and hydrogen's other gaseous compounds are counted only as solids at 0 K, so in a crystal that hydrogen reduces easily the true formation energy is higher. With the Fermi level less than 2.42 eV above the valence-band top its energy is below zero, so it would form until it had pushed the Fermi level back."]}, "run_times": {"this_property": ["Our DFT code, r²SCAN single point (80 atoms, 12 k-points): 9 s on 16 vCPUs (AMD EPYC).", "Our DFT code, HSE06 single point with band energies (80 atoms, 8 k-points, bands at 2 k-points): 5.3 min on 32 vCPUs (Intel Xeon).", "Our DFT code, r²SCAN single point with band energies (80 atoms, 32 k-points, bands at 4 k-points): 22 s on 16 vCPUs (AMD EPYC).", "Our DFT code, r²SCAN DFPT Γ-point phonons, permittivity and Born charges with their ground state (80 atoms, 12 k-points, further k-points of its own for the field's response): 4.2 min on 16 vCPUs (AMD EPYC).", "pydefect, finite-size charge corrections, 11 runs: 2 to 4 s each on 4 vCPUs, summing to 34 s.", "Its runs, timed or not, include those on the perfect crystal, and any on an element, but not those behind its hull of competing phases."]}}